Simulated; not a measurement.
{"formula": "Ca2NiIn2", "space_group": "C2/m", "property": "electric field gradients and quadrupole couplings", "method": {"name": "r²SCAN", "program": "our DFT code", "known_error": "In our tests on 74 crystals, 83 quadrupole couplings of various elements lay typically 10% from the measured ones, and within 25% four times in five, though small ones can be far off."}, "notes": ["The gradients are for atoms at rest. Vzz is the tensor's principal value of largest size. A coupling is the size of eQVzz/h, for the isotope's tabulated quadrupole moment Q (Stone, IAEA, INDC(NDS)-0833, 2021). A site's number counts its element's sites in the structure's order.", "Spin–orbit coupling is left out, which can move the gradients at and beside In. In our tests it moved some heavy elements' by next to nothing, and Bi's in Bi₂Se₃ by over half.", "The gradient at Ni is less sure than the known error says. In our repeats of gradients over 0.3 × 10²¹ V/m² that passed our other checks, our DFT code's and VASP's sizes differed by over a quarter at 17 of 48 sites of Ni and 12 of 44 of Ir, against 4% of all others."], "caution": "Some of these results are doubtful; see the notes after them.", "structure": {"cell": {"a": 11.441, "b": 4.179, "c": 11.57, "beta": 114.79}, "sites": [["Ca", "4i", 0.007, 0, 0.1646], ["Ca", "4i", 0.1952, 0, 0.623], ["Ni", "4i", 0.305, 0, 0.1732], ["In", "4i", 0.3202, 0, 0.9423], ["In", "4i", 0.4783, 0, 0.6182]], "relaxed_in": "r²SCAN", "starting_structure": "a calculated one from the Alexandria database"}, "values": {"sites": {"Ca1": {"Vzz_1e21_V_per_m2": 1.47, "asymmetry": 0.45, "isotope": "43Ca", "quadrupole_coupling_size_MHz": 1.45, "highest_NQR_line_MHz": 0.304}, "Ca2": {"Vzz_1e21_V_per_m2": -0.88, "asymmetry": 0.37, "isotope": "43Ca", "quadrupole_coupling_size_MHz": 0.872, "highest_NQR_line_MHz": 0.184}, "Ni": {"Vzz_1e21_V_per_m2": 0.62, "asymmetry": 0.55, "isotope": "61Ni", "quadrupole_coupling_size_MHz": 2.43, "highest_NQR_line_MHz": 1.28}, "In1": {"Vzz_1e21_V_per_m2": 7.86, "asymmetry": 0.11, "Vzz_axis": "along a", "isotope": "115In", "quadrupole_coupling_size_MHz": 147, "highest_NQR_line_MHz": 24.4}, "In2": {"Vzz_1e21_V_per_m2": 13.5, "asymmetry": 0.49, "Vzz_axis": "along b", "isotope": "115In", "quadrupole_coupling_size_MHz": 252, "highest_NQR_line_MHz": 41.1}}}, "ground_state": {"method": "r²SCAN", "program": "our DFT code", "energy_above_hull_meV_per_atom": 61, "magnetic_order": "none"}, "notes_on_the_results": {"notes": ["By Löwdin's projections, In1's p orbital along the axis of Vzz holds 0.76 electrons, and the two across it 0.84 each on average; In2's p orbital along the axis of Vzz holds 0.78 electrons, and the two across it 0.92 each on average. These counts move charge from anions to cations, so they compare only between sites with like neighbours, and to about 0.03 electron. In our tests an imbalance of under 0.2 electron followed the gradient poorly.", "At Ca1, Ca2 and Ni, a coarser mesh of k-points may change the gradient by up to a quarter, or by 0.04 × 10²¹ V/m² where it is small."]}, "run_times": {"this_property": ["Our DFT code, r²SCAN single point with electric field gradients, 2 runs (10 atoms): 27 s (864 k-points) and 54 s (1,680 k-points) on 16 vCPUs (AMD EPYC).", "Our DFT code, r²SCAN single point (10 atoms, 400 k-points): 27 s on 16 vCPUs (AMD EPYC).", "Together these used 29 vCPU-minutes."]}}